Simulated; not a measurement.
{"fragment": "Al(C2H5)3", "formula": "AlC6H15", "face": "NiAl(100)", "about": "Part of a network of reactions for the thermal atomic layer deposition of NiAl on itself. The slab was cut from the crystal at rev-vdW-DF2's lattice (a = 2.881 Å), and is 8.6 Å thick, with its lowest 57% of atoms held and Al outermost. In rev-vdW-DF2 its surface energy is 26% above that of the lowest face that was tried, (110), at chemical potentials midway between those of the film's equilibria with its two neighbouring solids. In rev-vdW-DF2's tests of this slab with Cl, CO and an adatom, a finer k-mesh than the energies' moved an energy of adsorption by up to 0.02 eV (1.4%), a wider cell (where the site was the same) by 0.007 eV (0.4%), and more held layers by 0.03 eV (1.9%), where the percentages are of those energies' mean size.", "method": "Plane-wave PAW DFT. rev-vdW-DF2 made the structures and vibrations, from starts that learned potentials proposed, and r²SCAN+rVV10, optB88-vdW and RPBE are single points on those structures. optB88-vdW is close kin to rev-vdW-DF2, so their agreement shows little, and RPBE has no dispersion, so it binds large fragments too weakly. A star marks what is adsorbed. Each fragment is alone in its cell on a clean face, where a film that grows is crowded and rough. Energies are electronic, with no zero-point energy unless they say so. The slab is Al48Ni36, with its lowest 48 atoms held, in a cell of 1.00 nm² by 27.5 Å, with a dipole correction. Its k-mesh is 2×2 shifted for structures and 3×3 shifted for energies, which are extrapolated from a Gaussian smearing of 0.2 eV. Each energy had a search for lower electronic states. rev-vdW-DF2's also tested for a magnet, and the other methods have spin only where it found one. Free molecules and solids were relaxed in rev-vdW-DF2 too, in cells and meshes of their own, and each method has one cutoff for them and the slab. Atoms count as bonded within 1.22 times the sum of their covalent radii plus 0.1 Å, and hollows of different stacking aren't told apart. Wavenumbers are with the slab held still, so by the reduced mass the stretch of a bond to one of its atoms is too low, by up to about half where that atom is much the lighter.", "search": "The learned potential PET-MAD relaxed 112 starts, which were made by bringing the free molecule down onto the face, and as that could put its centre on the slab, 72 more that were docked. It then tried 96 changes to the lowest. Another learned potential relaxed 144 more starts. DFT relaxed 5 of the proposed structures.", "known_errors": ["Against 9 binding energies of H, O and small molecules on Ru, Rh and Ir, derived from measurements, the mean absolute error was 0.33 eV (29% of the mean size) in rev-vdW-DF2, 0.49 (43%) in r²SCAN+rVV10, 0.33 (29%) in optB88-vdW and 0.29 (25%) in RPBE. In rev-vdW-DF2, all of them were too strong. RPBE's error is mostly that of NH₃ and two alkanes, which it binds too weakly or not at all. In rev-vdW-DF2, 7 differences between them of over 0.2 eV (0.61 on average) were 25% off, and 100% had the right sign. So rev-vdW-DF2 missed our pass mark (0.2 eV and 25%, with differences under 50% off and 85% right in sign). Trends between faces are barely tested. No measured case had a halogen, a precursor or a large ligand, or was on Mo or a compound.", "In all 26 whole reactions that were checked against tabulated enthalpies (of metal halides, carbonyls and RuO₄), all four methods put the way from the gaseous precursor to the film too far uphill, by a mean 1.6 to 1.9 eV a molecule (47% to 57% of the mean size). Their spread doesn't show this error, and how it's shared among the steps is unknown.", "A random 75 early fragments were searched again, about three times as hard and from another seed. In rev-vdW-DF2 that found a state over 0.1 eV lower (3% of a mean formation energy) in 6 of them, by at most 0.8 eV. The larger ones among them had had about 50 to 65 starts on PET-MAD, where later ones have 112."], "first_starts_that_became_something_else_on_PET-MAD": {"Al(C2H5)2* + C2H5*": 22, "Al(C2H5)* + 2 C2H5*": 4}, "adsorption_energy_eV": {"reaction": "Al(C2H5)3(g) → Al(C2H5)3*", "rev-vdW-DF2": -1.5, "r²SCAN+rVV10": -1.7, "optB88-vdW": -1.53, "RPBE": -0.19, "range": "1.51 eV, 123% of their mean size (0.20 eV without RPBE)", "signs": "agree"}, "formation_energy_eV": {"reaction": "Al(solid) + 6 CH4(g) → Al(C2H5)3* + 4.5 H2(g)", "rev-vdW-DF2": 2.9, "r²SCAN+rVV10": 3.18, "optB88-vdW": 2.67, "RPBE": 4.77, "range": "2.10 eV, 62% of their mean size (0.51 eV without RPBE)", "signs": "agree"}, "desorption": {"about": "Whole, by detailed balance with an ideal gas, assuming that every collision sticks with no barrier, on 15 sites a nm². It may react sooner. The adsorbate's atoms vibrate harmonically on a rigid slab, with imaginary modes and those under 50 cm⁻¹ raised to that, which understates the entropy of what is loosely bound.", "°C": [200, 300, 400], "rev-vdW-DF2_zero_point_change_on_adsorbing_eV": -0.0, "free_energy_of_adsorption_at_10_Pa_eV": {"rev-vdW-DF2": [-0.09, 0.2, 0.49], "r²SCAN+rVV10": [-0.29, 0.0, 0.29], "optB88-vdW": [-0.11, 0.18, 0.46]}, "log10_rate_constant_per_s": {"rev-vdW-DF2": [3.0, 5.6, 7.5], "r²SCAN+rVV10": [0.8, 3.9, 6.0], "optB88-vdW": [2.7, 5.4, 7.3], "range": [2.2, 1.7, 1.5]}, "unbound_at_this_structure_or_too_weakly_bound_for_a_rate_in": ["RPBE"]}, "in_rev-vdW-DF2": {"bonded": "Al to 3 Al; C to 1 Al (×2); H to 1 Al", "bonds_to_the_slab_Å": {"Al1–Al(s)": [2.52, 2.94, 2.95], "C9–Al(s)": [2.2], "C16–Al(s)": [2.23], "H17–Al(s)": [2.02]}, "own_bonds_Å": {"Al1–C2": 2.0, "C2–C5": 1.54, "Al1–C9": 2.24, "C9–C12": 1.54, "Al1–C16": 2.21, "C16–C19": 1.54}, "bader_charge_e": "not given, as its basins were doubtful", "work_function_eV": {"clean": 4.22, "with_it": 3.81}, "largest_move_of_a_slab_atom_Å": 0.21, "wavenumbers_cm-1": "27 54 61 71 83 102 113 119 128 153 167 174 208 235 260 276 294 310 333 347 478 495 575 605 880 885 900 936 959 962 975 976 981 1163 1176 1181 1207 1214 1217 1355 1359 1362 1364 1369 1391 1420 1437 1440 1442 1453 1455 2710 2717 2903 2913 2916 2919 2922 2926 2937 2965 2970 2971 2973 3004 3015", "structure_Å": "Al1 0.00 0.00 2.21; C2 -0.19 0.82 4.02; H3 -0.16 0.06 4.82; H4 0.71 1.44 4.17; C5 -1.44 1.70 4.18; H6 -1.47 2.20 5.16; H7 -2.37 1.12 4.09; H8 -1.48 2.49 3.40; C9 -1.72 -1.43 2.32; H10 -2.14 -0.62 2.94; H11 -2.68 -1.76 1.83; C12 -1.30 -2.62 3.21; H13 -0.62 -2.29 4.02; H14 -0.77 -3.39 2.63; H15 -2.17 -3.10 3.69; C16 2.11 -0.65 2.35; H17 3.10 -0.64 1.82; H18 2.24 0.28 2.94; C19 2.17 -1.89 3.26; H20 3.16 -2.02 3.71; H21 1.94 -2.81 2.70; H22 1.44 -1.82 4.08; Al(s) -0.26 1.18 0.00; Al(s) 2.02 -0.53 0.13; Al(s) -1.66 -1.28 0.13"}, "doubts": ["Some of these results are doubtful; see the notes after them."], "notes_on_the_results": {"doubts": ["In DFT 3 of its 5 starts didn't stay whole, and the lowest of those became Al(C2H5)* + 2 C2H5*, so this minimum may be a high and short-lived one, whose energy is no guide to how strongly the face binds it."]}, "run_times": ["a search for a fragment's poses with the learned potential PET-MAD (106 atoms): 1,703 s on 16 vCPUs (AMD EPYC).", "relaxations with a learned potential, and not DFT (106 atoms): 68 s on one shared H100.", "rev-vdW-DF2 relaxation of a slab, 6 runs (84 to 106 atoms): 53 to 1,092 s each on 16 vCPUs (AMD EPYC, Intel Xeon).", "rev-vdW-DF2 single point on a slab, with a search for lower electronic states, 3 runs (84 to 106 atoms): 37 to 919 s each on 16 vCPUs (AMD EPYC, Intel Xeon).", "r²SCAN+rVV10 single point on a slab, with a search for lower electronic states, 2 runs (84 to 106 atoms): 130 to 191 s each on 16 vCPUs (AMD EPYC, Intel Xeon).", "optB88-vdW single point on a slab, with a search for lower electronic states, 2 runs (84 to 106 atoms): 46 to 73 s each on 16 vCPUs (AMD EPYC, Intel Xeon).", "RPBE single point on a slab, with a search for lower electronic states, 2 runs (84 to 106 atoms): 44 to 58 s each on 16 vCPUs (AMD EPYC, Intel Xeon).", "rev-vdW-DF2 force constants of an adsorbate by finite differences in the DFT code, 4 runs (106 atoms): 501 to 920 s each on 16 vCPUs (AMD EPYC, Intel Xeon)."]}